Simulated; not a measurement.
{"formula": "InSnS2Br", "space_group": "P2_1/m", "property": "electric field gradients and quadrupole couplings", "method": {"name": "r²SCAN+rVV10", "program": "dft", "known_error": "In our tests on 74 crystals, 83 quadrupole couplings of various elements lay typically 10% from the measured ones, and within 25% four times in five, though small ones can be far off."}, "notes": ["The gradients are for atoms at rest. Vzz is the tensor's principal value of largest size. A coupling is the size of eQVzz/h, for the isotope's tabulated quadrupole moment Q (Stone, IAEA, INDC(NDS)-0833, 2021). A site's number counts its element's sites in the structure's order.", "Spin–orbit coupling is left out, which can move the gradients at and beside In and Sn. In our tests it moved some heavy elements' by next to nothing, and Bi's in Bi₂Se₃ by over half.", "The remaining notes are on the crystal's structure and ground state.", "The gap in r²SCAN+rVV10 is typically 20 to 30% too narrow, by our tests."], "caution": "Some of these results are doubtful; see the notes after them.", "values": {"sites": {"In": {"Vzz_1e21_V_per_m2": 12.1, "asymmetry": 0.86, "isotope": "115In", "quadrupole_coupling_size_MHz": 226, "highest_NQR_line_MHz": 35.3}, "Sn": {"Vzz_1e21_V_per_m2": -14.2, "asymmetry": 0.16}, "S1": {"Vzz_1e21_V_per_m2": 4.26, "asymmetry": 0.91, "isotope": "33S", "quadrupole_coupling_size_MHz": 7.15, "highest_NQR_line_MHz": 4.04}, "S2": {"Vzz_1e21_V_per_m2": 5.63, "asymmetry": 0.43, "isotope": "33S", "quadrupole_coupling_size_MHz": 9.45, "highest_NQR_line_MHz": 4.87}, "Br": {"Vzz_1e21_V_per_m2": 34.1, "asymmetry": 0.07, "Vzz_axis": "towards a neighbouring In", "isotope": "79Br", "quadrupole_coupling_size_MHz": 255, "highest_NQR_line_MHz": 127}}}, "structure": {"cell": {"a": 6.381, "b": 5.474, "c": 7.972, "beta": 83.79}, "sites": [["In", "2e", 0.1035, 0.25, 0.1361], ["Sn", "2e", 0.2331, 0.25, 0.591], ["S", "2e", 0.9007, 0.25, 0.4189], ["S", "2e", 0.9511, 0.25, 0.8644], ["Br", "2e", 0.4913, 0.25, 0.1771]], "relaxed_in": "r²SCAN+rVV10", "starting_structure": "a calculated one from the Alexandria database"}, "ground_state": {"method": "r²SCAN+rVV10", "program": "dft", "energy_above_hull_meV_per_atom": 48, "magnetic_order": "none"}, "notes_on_the_results": {"notes": ["By Löwdin's projections, Br's p orbital along the axis of Vzz holds 1.59 electrons, and the two across it 1.89 each on average. These counts move charge from anions to cations, so they compare only between sites with like neighbours, and to about 0.03 electron. In our tests such counts followed large changes of a gradient, but not always those of about 10%.", "Where the asymmetry is near 1, Vzz's sign and axis say little."]}, "run_times": {"this_property": ["r²SCAN+rVV10 single point with electric field gradients (10 atoms, 150 k-points): 10 s on 16 vCPUs (Intel Xeon).", "r²SCAN+rVV10 single point (10 atoms, 150 k-points): 12 s on 16 vCPUs (Intel Xeon).", "Together these used 5.9 vCPU-minutes."]}}